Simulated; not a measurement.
{"formula": "Rb3Pa2PuTe6", "space_group": "C2/m", "property": "magnetic ground state among collinear orders", "method": {"name": "r²SCAN+rVV10", "program": "dft", "known_error": "On compounds of Ce, Yb and the actinides in our tests, it told rightly whether a magnet has a net moment or is an antiferromagnet in 29 of 41, and gave moments to 30 of 43 that have no magnetic order."}, "notes": ["The moments are spins alone, and a site's is that within a sphere whose radius is about 0.4 of its atom's shortest bond.", "A label such as Te1 counts that element's sites, in the structure's order.", "The values with spin–orbit coupling rest on a further run, with no atom moved and the spins started along c. All the others leave it out. A small change in an actinide's spin doesn't show that the coupling matters little.", "The polarisation is averaged over about 0.1 eV.", "Few compounds of Pa have been made, so a missing competing phase is likelier than usual.", "A partly filled 5f shell has several states in r²SCAN, and a calculation can end in one that is up to 0.1 eV per atom above the lowest, with another gap and another ranking of the magnetic orders. In our tests, r²SCAN's volumes for metals with moments on uranium, plutonium or americium ran from 6% too small to 15% too large.", "The moments on protactinium and plutonium are the spins alone, without the orbital moment, which opposes the spin and is usually as large or larger. The real moments on protactinium and plutonium, and their order, may be quite different, and in many such metals they vanish. With five 5f electrons plutonium's real moment is about 1 μB at most, and with six it is zero, so a larger spin here doesn't mean a larger real moment.", "r²SCAN+rVV10 can give a metal moments that are too large, or that the real one lacks, and can choose the wrong order."], "caution": "Some of these results are doubtful; see the notes after them.", "values": {"magnetic_order": "ferromagnetic", "kind_of_order_is_decided_in_this_method": false, "net_moment_μB_per_formula_unit": 9.0, "magnetisation_T": 0.23, "site_moments_μB": {"Pa": 1.43, "Pu": 5.36, "Te1": -0.05, "Te2": -0.05}, "spin_polarisation_at_fermi_level_percent": 100, "whole_band_gap_of_the_insulating_spin_eV": 2.17, "with_spin_orbit": {"sizes_of_spin_moments_μB": {"Pa": 1.32, "Pu": 5.14}, "net_spin_moment_μB_per_formula_unit": 8.69}, "without_it_on_the_same_k_points": {"sizes_of_spin_moments_μB": {"Pa": 1.42, "Pu": 5.34}, "net_spin_moment_μB_per_formula_unit": 9.0}, "list_of_orders": [{"order": "parallel spins", "energy_meV_per_magnetic_atom": 0}, {"order": "spins opposed in none of the Pa–Pa pairs at 4.47 Å, none of the Pa–Pu pairs at 4.55 Å, none at 4.59 Å and all at 8.88 Å", "energy_meV_per_magnetic_atom": 1.5}, {"order": "spins opposed in all of the Pa–Pa pairs at 4.47 Å, half of the Pa–Pu pairs at 4.55 Å, none at 4.59 Å and half at 8.88 Å", "energy_meV_per_magnetic_atom": 17.2}, {"order": "Pa opposed to Pu (spins opposed in none of the Pa–Pa pairs at 4.47 Å, all of the Pa–Pu pairs at 4.55 Å, all at 4.59 Å and all at 8.88 Å)", "energy_meV_per_magnetic_atom": 91}]}, "structure": {"cell": {"a": 7.925, "b": 13.643, "c": 8.889, "beta": 107.16}, "sites": [["Rb", "2a", 0, 0, 0], ["Rb", "4g", 0, 0.3349, 0], ["Pa", "4h", 0, 0.1638, 0.5], ["Pu", "2d", 0, 0.5, 0.5], ["Te", "4i", 0.2326, 0, 0.7094], ["Te", "8j", 0.2375, 0.3297, 0.7069]], "relaxed_in": "r²SCAN+rVV10", "starting_structure": "a calculated one from the Alexandria database"}, "ground_state": {"method": "r²SCAN+rVV10", "program": "dft", "energy_above_hull_meV_per_atom": 0}, "notes_on_the_results": {"notes": ["By their coarse meshes of k-points, the list's energies can be several meV off.", "The magnetic order is undecided, since the lowest states are too close to rank with confidence. One of them has opposed spins and no net moment, and the values are for another.", "This is the lowest state found from 14 collinear starts. The list's distances and energies, per Pa or Pu atom, are from rougher runs with fewer k-points, on the structure relaxed from parallel spins. With the full k-points, and relaxed only where that promised a gain, the best other state lies 0.8 meV per Pa or Pu atom higher. The list leaves out further states, from +48 up.", "It is a half-metal, with its gap in the minority spin. DFT can miss strong correlation in the 5f bands of protactinium and plutonium, so the real states at the Fermi level may be quite different.", "Spin–orbit coupling takes the ground state's density of states at the Fermi level from 0.41 to 0.51 per eV per atom."]}}